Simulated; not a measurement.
{"formula": "Cr2Ni9Rh", "space_group": "P4/mmm", "property": "relaxed structure and formation energy", "method": {"name": "r²SCAN", "program": "dft", "known_error": "On magnetic metals in our tests, it missed measured formation enthalpies by 0.08 eV per atom and volumes by 2% on average. Its competing phases and elements may have used any of our builds. Put on one zero, their energies agreed within 0.13 meV per atom in nine of ten, but about one magnetic run in fifty ended in another state."}, "notes": ["A learned potential took the relaxation's first steps, and DFT finished it. No distortion of lower symmetry was looked for, except any that an order of spins or orbitals brings, so the crystal may be unstable against one.", "The hull is built from a list of measured and predicted phases of these elements, in the same method. Most of those were relaxed by a learned potential and then loosely by DFT, which in a few left the potential's cell as it was.", "In our tests the cohesive energies of 22 transition metals missed by 0.4 eV per atom on average, and a compound carries its elements' errors in proportion.", "The states at the Fermi level are averaged over about 0.1 eV.", "A label such as Ni1 counts that element's sites, in the structure's order.", "The formation energy is relative to antiferromagnetic bcc Cr, ferromagnetic fcc Ni and fcc Rh.", "Our list of phases has no other structure of this formula, so none was compared.", "r²SCAN puts the magnetic metals Cr, Fe and Co too low in energy beside many of their compounds, so one that has been made can seem unstable, most of all where that element is among its competing phases. In our tests, the formation energies of CoSb, Co₂P, Zr₂Co, HfCo₂, FeGe, FeSi and Cr₃Si lay about 0.1 to 0.2 eV per atom above measured ones, but those of Pt's alloys with Cr or Fe (CrPt₃, FePt, FePt₃ and Fe₃Pt) lay about as far below.", "The calculation leaves out spin–orbit coupling, which is strong on Rh, and can change or remove the moments, and with them the order and any gap.", "r²SCAN can give a metal moments that are too large, or that the real one lacks, and can choose the wrong order."], "values": {"formation_energy_eV_per_atom": 0.039, "energy_above_hull_meV_per_atom": 64, "cohesive_energy_eV_per_atom": 4.49, "band_gap_eV": 0.0, "states_at_fermi_level_per_eV_per_atom": 1.08, "unenhanced_sommerfeld_coefficient_mJ_per_K2_per_mol_of_atoms": 2.54, "density_g_per_cm3": 9.01, "volume_Å3_per_atom": 11.29, "magnetic_order": "ferromagnetic", "kind_of_order_is_decided_in_this_method": true, "net_moment_μB_per_formula_unit": 12.61, "dimensions_of_bonding": 3, "is_polar": false, "nearest_neighbours_Å": {"Cr–Ni": 2.49, "Ni–Ni": 2.51, "Ni–Rh": 2.51}, "neighbours": {"Cr": "12 Ni (4 at 2.49, 4 at 2.51 and 4 at 2.54 Å) [cuboctahedron]", "Ni1": "4 Rh at 2.51 Å and 8 Ni at 2.53 Å [cuboctahedron]", "Ni2": "4 Cr at 2.49 Å and 8 Ni (4 at 2.51 and 4 at 2.52 Å) [cuboctahedron]", "Ni3": "4 Cr at 2.51 Å and 8 Ni (4 at 2.51 and 4 at 2.52 Å) [cuboctahedron]", "Ni4": "8 Ni (6 at 2.51 and 2 at 2.53 Å), 2 Rh at 2.53 Å and 2 Cr at 2.54 Å [cuboctahedron]", "Rh": "12 Ni (4 at 2.51 and 8 at 2.53 Å) [cuboctahedron]"}, "shortest_distances_of_other_pairs_Å": {"Cr–Cr": 3.48, "Rh–Rh": 3.56, "Cr–Rh": 3.62}, "lowest_mixture_of_other_formulas": [{"formula": "Ni", "share_of_atoms": 0.75}, {"formula": "CrRh", "space_group": "P4/mmm", "share_of_atoms": 0.167, "formation_energy_eV_per_atom": -0.15, "structure_is_by_analogy": true}, {"formula": "Cr", "share_of_atoms": 0.083}], "energy_above_that_mixture_meV_per_atom": 64}, "structure": {"cell": {"a": 3.556, "c": 10.717}, "sites": [["Cr", "2g", 0, 0, 0.3374], ["Ni", "1c", 0.5, 0.5, 0], ["Ni", "2e", 0, 0.5, 0.5], ["Ni", "2h", 0.5, 0.5, 0.3339], ["Ni", "4i", 0, 0.5, 0.1679], ["Rh", "1a", 0, 0, 0]], "relaxed_in": "r²SCAN", "before_relaxation": {"source": "a calculated one from the Alexandria database", "space_group": "P4/mmm", "cell": {"a": 3.57, "c": 10.723}, "sites": [["Cr", "2g", 0, 0, 0.3345], ["Ni", "1c", 0.5, 0.5, 0], ["Ni", "2e", 0, 0.5, 0.5], ["Ni", "2h", 0.5, 0.5, 0.336], ["Ni", "4i", 0, 0.5, 0.1731], ["Rh", "1a", 0, 0, 0]]}}, "run_times": {"relaxation_and_ground_state": ["The learned potential PET-OMat, first guess at the structure, which DFT may not use (12 atoms): 7 s on 4 vCPUs (AMD EPYC).", "r²SCAN single point, 9 runs (12 atoms): from 12 s (324 k-points, light settings) to 50 s (324 k-points, spin-polarised, light settings) on 4 vCPUs (Intel Xeon), summing to 4.0 min.", "r²SCAN single point, 8 runs (spin-polarised): from 23 s (12 atoms, 726 k-points) to 4.0 min (48 atoms, 121 k-points, light settings) on 16 vCPUs, summing to 11 min.", "r²SCAN relaxation, 3 runs (spin-polarised): from 24 s (12 atoms, 288 k-points, 5 steps) to 4.2 min (48 atoms, 121 k-points, 5 steps) on 16 vCPUs, summing to 5.0 min.", "r²SCAN single point, 5 runs (24 atoms, spin-polarised, light settings): from 23 s to 1.9 min (both of those: 200 k-points) on 16 vCPUs, summing to 5.0 min.", "r²SCAN single point with band energies (12 atoms, 726 k-points, bands at 175 k-points, spin-polarised): 20 s on 16 vCPUs (AMD EPYC).", "Together these used 5.9 vCPU-hours."]}}